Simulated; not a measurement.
{"formula": "LiTaO2", "space_group": "P6_3/mmc", "property": "self-trapping of a carrier as a small polaron", "of": {"carrier": "hole"}, "method": {"name": "r²SCAN supercell at one k-point, searched from several distortions in PBEsol, with the carrier's self-interaction avoided by taking its energy from an orbital of the distorted, neutral cell and its forces from a run with a twentieth of it", "program": "VASP 6.6.1, with our DFT code for the permittivities", "known_error": "In 34 cases in oxides and halides, of which only three were free holes, it agreed with measurement on whether a carrier traps itself."}, "notes": ["A starting distortion around a single atom was calculated for Ta and O, and for no other element.", "The values leave out spin–orbit coupling.", "The remaining notes are on the crystal's structure and ground state.", "The gap in r²SCAN is typically 20 to 30% too narrow, by our tests.", "With spin–orbit coupling a gap in r²SCAN is usually too narrow, so it needn't be nearer the real one than the gap without."], "values": {"trapping_energy_eV": 0.0}, "structure": {"cell": {"a": 2.891, "c": 10.48}, "sites": [["Li", "2a", 0, 0, 0], ["Ta", "2c", "1/3", "2/3", 0.25], ["O", "4f", "1/3", "2/3", 0.6227]], "relaxed_in": "r²SCAN", "starting_structure": "a calculated one from the Alexandria database"}, "ground_state": {"method": "r²SCAN", "program": "our DFT code", "energy_above_hull_meV_per_atom": 0, "magnetic_order": "none"}, "notes_on_the_results": {"notes": ["The supercell has 96 atoms, and its images lie 10.0 Å apart. In that cell, at one mean-value k-point, away from Γ, VASP relaxed five starting distortions with PBEsol, in which none bound the hole, and then the likeliest of them with r²SCAN. In r²SCAN, at that k-point, the undistorted cell's highest filled orbital is 63% on Ta and 37% on O, counting only what lies within spheres about the atoms.", "No self-trapped hole was found. From the likeliest starting structure it spread too far to count as localised in both functionals, even when the forces that it exerts on the atoms were artificially increased. So the trapping energy is given as 0. A large polaron, wider than the cell, isn't ruled out."]}, "run_times": {"this_property": ["Our DFT code, r²SCAN single point (8 atoms, 192 k-points): 3 s on 4 vCPUs (Intel Xeon 6975P-C).", "Our DFT code, r²SCAN DFPT Γ-point phonons, permittivity and Born charges with their ground state (8 atoms, 243 k-points, further k-points of its own for the field's response): 12 s on 16 vCPUs (AMD EPYC).", "pydefect, finite-size charge corrections, 3 runs: 3 s each on 4 vCPUs (AMD EPYC), summing to 9 s."]}}